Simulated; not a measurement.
{"formula": "Lu2O2(O2)", "space_group": "C2/m", "property": "electronic permittivity and Born charges", "method": {"name": "HSE06 perturbation theory, with the ions held, on the structure from r²SCAN", "program": "dft", "known_error": "In our tests of HSE06 on 19 crystals without moments, the electronic permittivity was typically 2% from the measured one, and at worst 35% too low."}, "notes": ["The indices and the reflectance, at normal incidence, hold well below the gap and above the vibrations, and the polarisability is by Clausius and Mossotti's relation. A single permittivity is a mean over directions, and the single index and the reflectance follow from the mean electronic permittivity. The principal indices are listed lowest first, and the birefringence is their spread.", "Tensors have x along a and y in the plane of a and b, and a Born tensor is that of the atom at its site's listed position, with a row for each direction of the field. An element's sites are numbered in the structure's order.", "The structure's stability wasn't tested in HSE06.", "The remaining notes are on the crystal's structure and ground state.", "The gap in r²SCAN is typically 20 to 30% too narrow, by our tests."], "values": {"electronic_permittivity": 3.7, "refractive_index": 1.92, "principal_refractive_indices": [1.873, 1.879, 2.018], "birefringence": 0.145, "reflectance_below_the_gap": 0.1, "electronic_polarisability_Å3_per_formula_unit": 8.22, "electronic_permittivity_tensor": [[3.97, 0, -0.21], [0, 3.51, 0], [-0.21, 0, 3.63]], "born_charges_e": [{"site": "Lu", "mean": 3.57, "tensor": [[3.61, 0, -0.03], [0, 3.52, 0], [0.03, 0, 3.58]]}, {"site": "O1", "mean": -2.29, "tensor": [[-2.52, 0, 0.12], [0, -2.21, 0], [0.1, 0, -2.15]]}, {"site": "O2", "mean": -1.28, "tensor": [[-1.1, 0, -0.09], [0, -1.31, 0], [-0.14, 0, -1.43]]}]}, "structure": {"cell": {"a": 6.762, "b": 3.577, "c": 6.035, "beta": 95.77}, "sites": [["Lu", "4i", 0.1795, 0, 0.2278], ["O", "4i", 0.1454, 0, 0.8535], ["O", "4i", 0.4042, 0, 0.5478]], "relaxed_in": "r²SCAN", "starting_structure": "a calculated one from the Alexandria database"}, "ground_state": {"method": "r²SCAN", "program": "dft", "energy_above_hull_meV_per_atom": 25, "magnetic_order": "none"}, "run_times": {"this_property": ["HSE06 single point (6 atoms, 36 k-points): 7 s on 16 vCPUs (AMD EPYC).", "HSE06 DFPT permittivity and Born charges with their ground state (6 atoms, 36 k-points, 96-point k-mesh for the field's response in a reduced basis, 896-point k-mesh for the sum of the electric susceptibility, 4×4×4 k-mesh for the exact exchange in that response): 10 min on 32 vCPUs (AMD EPYC).", "Together these used 5.5 vCPU-hours."]}}